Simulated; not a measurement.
{"formula": "KBa4Np3O12", "space_group": "Im-3m", "property": "magnetic ground state among collinear orders", "method": {"name": "r²SCAN", "program": "dft", "known_error": "On compounds of Ce, Yb and the actinides in our tests, it told rightly whether a magnet has a net moment or is an antiferromagnet in 29 of 41, and gave moments to 30 of 43 that have no magnetic order."}, "notes": ["The moments are spins alone, and a site's is that within a sphere whose radius is about 0.4 of its atom's shortest bond.", "A label such as O1 counts that element's sites, in the structure's order.", "The values with spin–orbit coupling rest on a further run, with no atom moved and the spins started along c. All the others leave it out. A small change in an actinide's spin doesn't show that the coupling matters little.", "A partly filled 5f shell has several states in r²SCAN, and a calculation can end in one that is up to 0.1 eV per atom above the lowest, with another gap and another ranking of the magnetic orders.", "The moments on neptunium are the spins alone, without the orbital moment, which opposes the spin and is usually as large or larger. The real moments on neptunium, and their order, may be quite different, or they may vanish.", "The fillings of the 5f orbitals in these states weren't compared, so some of the difference between them may not be a coupling of the spins.", "r²SCAN puts the filled 5f levels of neptunium too high and the empty ones too low, so the real gap may be much wider than r²SCAN's, as it was by 1.5 to 2 eV in our tests of three dioxides.", "With spin–orbit coupling a gap in r²SCAN is usually too narrow, so it needn't be nearer the real one than the gap without."], "caution": "Some of these results are doubtful; see the notes after them.", "values": {"magnetic_order": "antiferromagnetic", "kind_of_order_is_decided_in_this_method": true, "net_moment_μB_per_formula_unit": 0.0, "site_moments_μB": {"Np": [1.71, -1.71, 1.67, -1.67], "O1": 0.0, "O2": [0.08, -0.08]}, "with_spin_orbit": {"sizes_of_spin_moments_μB": {"Np": 1.57}}, "without_it_on_the_same_k_points": {"sizes_of_spin_moments_μB": {"Np": 1.68}}, "list_of_orders": [{"order": "the ground state's order (spins opposed in 1/3 of the Np–Np pairs at 4.42 Å and half at 6.25 Å)", "energy_meV_per_magnetic_atom": -37}, {"order": "parallel spins", "energy_meV_per_magnetic_atom": 0}, {"order": "spins opposed in 1/3 of the Np–Np pairs at 4.42 Å and 2/3 at 6.25 Å", "energy_meV_per_magnetic_atom": 8.2}, {"order": "spins opposed in 2/3 of the Np–Np pairs at 4.42 Å and 2/3 at 6.25 Å", "energy_meV_per_magnetic_atom": 17.2}, {"order": "spins opposed in all of the Np–Np pairs at 4.42 Å and none at 6.25 Å", "energy_meV_per_magnetic_atom": 26}]}, "structure": {"cell": {"a": 8.851}, "sites": [["K", "2a", 0, 0, 0], ["Ba", "8c", 0.25, 0.25, 0.25], ["Np", "6b", 0, 0.5, 0.5], ["O", "12d", 0.25, 0, 0.5], ["O", "12e", 0.2776, 0, 0]], "relaxed_in": "r²SCAN", "starting_structure": "a calculated one from the Alexandria database"}, "ground_state": {"method": "r²SCAN", "program": "dft", "energy_above_hull_meV_per_atom": 40}, "notes_on_the_results": {"notes": ["By their coarse meshes of k-points, the list's energies can be several meV off.", "Spins are opposed in 1/3 of the Np–Np pairs at 4.43 Å and in half at 6.26 Å. The spins form (110) layers 3.1 Å apart, two up and two down. The pairs that O bridges at over 140° are Np–O–Np at 4.43 Å (180°), 1/3 opposed.", "This is the lowest state found from six collinear starts. The list's distances and energies, per Np, are from rougher runs with fewer k-points, on the structure relaxed from parallel spins. With the two compared states relaxed and with the full k-points, this state lies 41 meV per Np below parallel spins. The list leaves out the state without moments, which lies at +568.", "In its magnetic order, a distortion strains the crystal by up to 0.4% and shifts atoms by up to 0.02 Å, which is averaged out in the structure that is given.", "The ground state's band edges weren't searched for again with spin–orbit coupling, so its gap with that may be too wide."]}}